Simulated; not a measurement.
{"formula": "SrBi2B4O10", "space_group": "P-1", "property": "refractive index and optical absorption", "method": {"name": "r²SCAN with spin–orbit coupling, by independent particles, with the shift that would give HSE06's gap without the coupling, and without excitons, local fields or phonons", "program": "dft", "known_error": "In our tests it missed 15 measured gaps of compounds of Tl, Pb or Bi by 0.4 eV on average, mostly too low, and eight refractive indices were 4% too high."}, "notes": ["Each transition is smeared by 0.1 eV, which limits how well an onset is placed.", "The remaining notes are on the crystal's structure and ground state.", "With spin–orbit coupling a gap in r²SCAN is usually too narrow, so it needn't be nearer the real one than the gap without."], "values": {"refractive_index_at_long_wavelengths": 1.92, "electronic_permittivity": 3.68, "refractive_index_at_589_nm": 1.97, "refractive_index_at_589_nm_by_polarisation": {"nearly perpendicular to the ac plane": 1.92, "at 37° from a": 1.98, "at 18° from c": 2.0}, "birefringence_at_long_wavelengths": 0.07, "birefringence_at_589_nm": 0.077, "abbe_number": 27, "onset_of_direct_absorption_at_1_per_μm_eV": 4.39, "onset_above_band_gap_eV": 0.02, "onset_of_direct_absorption_at_10_per_μm_eV": 4.45, "direct_absorption_at_589_nm_per_μm": 0, "efficiency_of_an_ideal_solar_cell_0.5_μm_thick_by_direct_absorption_percent": 0.0}, "structure": {"cell": {"a": 6.814, "b": 6.896, "c": 9.823, "alpha": 96.16, "beta": 109.12, "gamma": 101.61}, "sites": [["Sr", "2i", 0.0344, 0.3488, 0.166], ["Bi", "2i", 0.2653, 0.8613, 0.3361], ["Bi", "2i", 0.3017, 0.4775, 0.5978], ["B", "2i", 0.1542, 0.8921, 0.6326], ["B", "2i", 0.2005, 0.1998, 0.8248], ["B", "2i", 0.3975, 0.7042, 0.073], ["B", "2i", 0.4136, 0.2498, 0.0956], ["O", "2i", 0.0595, 0.317, 0.7493], ["O", "2i", 0.0824, 0.6842, 0.6056], ["O", "2i", 0.1149, 0.985, 0.7516], ["O", "2i", 0.211, 0.6681, 0.0947], ["O", "2i", 0.2202, 0.2085, 0.982], ["O", "2i", 0.2513, 0.9941, 0.5517], ["O", "2i", 0.3553, 0.6073, 0.4142], ["O", "2i", 0.3964, 0.7269, 0.933], ["O", "2i", 0.4125, 0.2799, 0.8176], ["O", "2i", 0.4226, 0.2774, 0.2363]], "relaxed_in": "r²SCAN", "starting_structure": "a calculated one from the Materials Project"}, "ground_state": {"method": "r²SCAN", "program": "dft", "energy_above_hull_meV_per_atom": 0, "magnetic_order": "none"}, "notes_on_the_results": {"notes": ["Every transition is moved up by 0.78 eV, which without the coupling would make the least direct gap 4.98 eV, as in HSE06. The coupling narrows r²SCAN's least direct gap by 0.59 eV, to 3.61 eV, which the shift makes 4.39 eV. It narrows r²SCAN's band gap by 0.60 eV, and the same change turns the 4.98 eV in HSE06 into 4.37 eV.", "Up to 11 eV, the mean ε₂, smoothed, has a peak of 3.4 at 7.8 eV.", "Without the coupling, by the same functional and shift, absorption would reach 1 per μm at 4.98 eV, which is at its band gap of 4.98 eV; the index at 589 nm would be 1.93; the Abbe number would be 33.2; a film's efficiency would be 0.0%.", "The remaining notes are on the crystal's structure and ground state.", "Without spin–orbit coupling, a wide gap in r²SCAN of an oxide of Bi is typically within about 10% of the measured edge of absorption."]}, "run_times": {"this_property": ["r²SCAN single point (34 atoms, 24 k-points): 8 s on 16 vCPUs (AMD EPYC).", "HSE06 single point with band energies (34 atoms, 18 k-points, bands at 5 k-points): 46 s on 16 vCPUs (AMD EPYC).", "r²SCAN+SOC single point with band energies (34 atoms, 24 k-points, with a search for the band edges over many further k-points): 26 s on 16 vCPUs (AMD EPYC).", "r²SCAN+SOC single point with independent-particle optics (34 atoms, 40 k-points, 320-point k-mesh for the optics, 208 empty bands): 45 min on 32 vCPUs (AMD EPYC).", "r²SCAN single point with independent-particle optics, 2 runs (34 atoms, 104 empty bands): 3.7 min (40 k-points, 320-point k-mesh for the optics) and 5.6 min (48 k-points) on 16 vCPUs (AMD EPYC).", "Together these used 27 vCPU-hours."]}}